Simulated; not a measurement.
{"formula": "Na3Ir(NO2)6", "space_group": "R-3m", "property": "band gap", "method": {"name": "HSE06, without phonons or spin–orbit coupling, but for the values that name the coupling", "program": "dft", "known_error": "We have no test on such crystals, and in our tests on nine compounds of Pd, Pt or Ir without moments, none an oxide, fluoride or chloride, HSE06 missed the measured gap by 0.3 eV on average, either way."}, "notes": ["If this gap lies between the filled and the empty d levels of Ir, excitations within that shell can absorb light far below it.", "HSE06's band edges were sought on its k-mesh, at points where the ground state's bands lie at or near their edges, and where its own levels pointed to a narrower gap. So a place that symmetry doesn't fix is usually taken from those bands, and is only rough.", "The change that spin–orbit coupling makes to the gap is from HSE06 made self-consistent with it.", "Coordinates of k are in the reciprocal axes of the conventional cell."], "structure": {"cell": {"a": 7.945, "c": 14.698}, "sites": [["Na", "3a", 0, 0, 0], ["Na", "6c", 0, 0, 0.2327], ["Ir", "3b", 0, 0, 0.5], ["N", "18h", 0.1256, 0.8744, 0.5771], ["O", "18h", 0.1243, 0.8757, 0.6608], ["O", "18h", 0.1283, 0.8717, 0.1292]], "relaxed_in": "r²SCAN", "starting_structure": "a calculated one from the Materials Project"}, "values": {"band_gap_eV": 4.42, "gap_type": "direct", "valence_top_at": "near k = (0.2, 0, 1.2)", "conduction_bottom_at": "near k = (0.2, 0, 1.2)", "least_direct_gap_eV": 4.42, "band_gap_with_spin_orbit_eV": 4.35, "least_direct_gap_with_spin_orbit_eV": 4.35}, "ground_state": {"method": "r²SCAN", "program": "dft", "energy_above_hull_meV_per_atom": 72, "band_gap_eV": 3.01, "band_gap_with_spin_orbit_eV": 2.95, "magnetic_order": "none"}, "notes_on_the_results": {"notes": ["The valence bands are as high at the zone-boundary point k = (0, 0, 1.5), to within 0.01 eV."]}, "run_times": {"this_property": ["HSE06 single point with band energies, 2 runs (22 atoms, 3×3×3 k-mesh): 21 s (bands at 3 k-points) and 28 s (bands at 6 k-points) on 16 vCPUs (AMD EPYC).", "HSE06+SOC single point with band energies (22 atoms, 3×3×3 k-mesh, bands at 3 k-points): 2.0 min on 32 vCPUs (AMD EPYC).", "Together these used 78 vCPU-minutes."]}}